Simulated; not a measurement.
{"formula": "Cs3La3HfS8", "space_group": "R-3m", "property": "refractive index and optical absorption", "method": {"name": "r²SCAN+rVV10 by independent particles, moved to HSE06's gap, without excitons, local fields, phonons or spin–orbit coupling", "program": "dft", "known_error": "In our tests on 54 crystals with direct gaps over 1.2 eV, it missed the refractive index measured below the gap by 3% on average, while Abbe numbers were about a quarter too high, and absorption near the edge was often only half the measured."}, "notes": ["r²SCAN+rVV10 misplaces the f levels of La, so the transitions from or to them are unreliable.", "The onsets share the error of HSE06's gap. In our tests on 150 semiconductors to which it gave 1 to 4 eV, HSE06 missed the measured gap by 0.3 eV on average, and was up to about 1 eV too narrow in ionic ones.", "The remaining notes are on the crystal's structure and ground state.", "The gap in r²SCAN+rVV10 is typically 20 to 30% too narrow, by our tests."], "caution": "Some of these results are doubtful; see the notes after them.", "structure": {"cell": {"a": 8.32, "c": 24.444}, "sites": [["Cs", "9d", 0.5, 0, 0.5], ["La", "9e", 0.5, 0, 0], ["Hf", "3a", 0, 0, 0], ["S", "6c", 0, 0, 0.2699], ["S", "18h", 0.1501, 0.8499, 0.0586]], "relaxed_in": "r²SCAN+rVV10", "starting_structure": "a calculated one from the Alexandria database"}, "values": {"refractive_index_at_long_wavelengths": 2.17, "electronic_permittivity": 4.69, "refractive_index_at_589_nm": 2.28, "refractive_index_at_589_nm_by_polarisation": {"across c": 2.34, "along c": 2.18}, "birefringence_at_long_wavelengths": 0.121, "birefringence_at_589_nm": 0.157, "abbe_number": 12, "onset_of_direct_absorption_at_1_per_μm_eV": 3.22, "onset_above_band_gap_eV": 0.26, "onset_of_direct_absorption_at_10_per_μm_eV": 3.65, "direct_absorption_at_589_nm_per_μm": 0, "efficiency_of_an_ideal_solar_cell_0.5_μm_thick_by_direct_absorption_percent": 2.8}, "ground_state": {"method": "r²SCAN+rVV10", "program": "dft", "energy_above_hull_meV_per_atom": 40, "magnetic_order": "none"}, "notes_on_the_results": {"notes": ["Every transition is moved up by 0.53 eV, which makes the least direct gap 2.95 eV, as in HSE06. That is also its band gap.", "The transition across r²SCAN+rVV10's least direct gap, at Γ, is weak: its Kane energy 2|p|²/m is 0.11 eV, as a mean over polarisations (0.16 across c and 0.00 along c). That is summed over the 2 transitions within about 0.03 eV of the lowest. The first transition at that point whose mean Kane energy is 1 eV or more lies 0.26 eV higher.", "Some polarisation reaches 1 per μm at 3.21 eV, and at 3.37 eV all of them do, a spread of 0.16 eV. By axis, it is first reached at 3.21 eV across c and 3.37 eV along c.", "Up to 10 eV, the mean ε₂, smoothed by 0.1 eV, has peaks of 5.3 at 4.2 eV and 7.3 at 7.3 eV.", "Sunlight (AM1.5G) offers 2.1 mA/cm² above the band gap of 2.95 eV, of which a film 500 nm thick on a mirror, with no reflection at its front, absorbs 1.2. With only the radiative loss of a perfect absorber with that gap, a film's efficiency would be 2.8%.", "Spin–orbit coupling, which is left out, narrows the least direct gap by 0.05 eV, and may move the onsets by as much."]}, "run_times": {"this_property": ["HSE06 single point with band energies (15 atoms, 25 k-points, bands at 5 k-points): 39 s on 16 vCPUs (Intel Xeon).", "r²SCAN+rVV10 single point with independent-particle optics (15 atoms, 50 k-points, 193 bands, k·p interpolation between the k-points): 93 s on 4 vCPUs (Intel Xeon).", "r²SCAN+rVV10 single point with independent-particle optics (15 atoms, 50 k-points, 1 k-point for the optics, 71 empty bands): 61 s on 4 vCPUs (Intel Xeon).", "Together these used 21 vCPU-minutes."]}}